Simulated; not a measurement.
{"what": "The least recoil energy that knocks Cl off a surface, as in sputtering and in the ion step of plasma atomic layer etching", "surface": "bare Mo(110), then modified (added Cl: 1 in the cell, or 1.2 per nm²)", "kick": "It's given to the Cl atom, along the outward normal.", "series": "Other records change the material, its ending, the modifier, its coverage, the kicked atoms or the angle.", "method": "Born–Oppenheimer molecular dynamics in plane-wave PAW DFT, with r²SCAN in VASP, a cutoff of 400 eV and no dipole correction. It has a shifted 2×2 mesh, Gaussian smearing of 0.2 eV, whose free energy it follows, and the PAW files Cl and Mo.", "search": "The kicked atoms are given one common velocity, and the rest start still, at 0 K. Velocity Verlet moves them on VASP's forces, with no thermostat and a time step that keeps each move under about 0.1 Å. As bonds stretch, the electrons are solved again from spin-polarised starts, and a lower state is taken. A trial near the threshold then goes back to about where that state became the lower. The energy that it still gains is added to the outward motion of the kicked atoms and their ligands. A trial ends once the leading atom has turned back, or has come clear, with whatever it carries, by 2.5 Å more than the covalent radii's sum and at least 4 Å, or by 0.8 Å less once it's over the whole slab and pulled by under 0.2 eV/Å. One that does neither in 1.6 ps or 700 steps, or that nears the slab's next image, counts as not leaving. One that is clear counts as leaving if it has energy to spare. That is its kinetic energy along the normal, less the binding that remains and the numerical drift of the total energy, of which a hot molecule, or one with atoms that weren't kicked, is charged only its rise's share. The binding comes from the slab and the fragment calculated apart, each neutral and as it stands. Kicks are tried until one that takes it off and one that doesn't lie within 6%. That assumes that a stronger kick never does less, which can fail where the atom runs into others or can take them with it. Where that seemed likely, a weaker kick was tried too.", "limits": "This is one site and one direction, and counts only the first flight. What leaves is taken to be neutral, and the electrons stay in their lowest state that was found. Their total spin is free to change, which a real flight may be too quick for, and would then cost more. There are no vibrations, which would spread the threshold, and no spin–orbit coupling, which would lower it for a heavy open-shell atom. It isn't the ion energy at which sputtering begins, since an ion passes on only part of its energy, and that has to be turned outwards.", "check_against_measurements": "Three thresholds in r²SCAN were checked against electron-beam damage. A threshold's largest part is the energy to free an atom, which was checked by 24 elements' cohesive energies, without zero-point or spin–orbit terms. In r²SCAN those are a mean of 0.36 eV (6%) off, and the differences between elements 0.51 eV (25%), of which 94% have the right sign. The three thresholds meet the marks that were set beforehand, but those differences miss theirs, of 20%, so a comparison between elemental solids is rough. Its bonds to other elements weren't checked.", "slab": "Mo₆₀Cl, over 84 Å². The slab was cut from the bulk crystal, with 5 atomic layers. The lowest 2 are held at the bulk's places. The modified layer is the lowest, in r²SCAN+rVV10 in our DFT code, of those that learned potentials proposed after 6,146 trial structures. A plasma leaves a layer that is less ordered, and often thicker. Its lattice is r²SCAN+rVV10's, from our DFT code. Its free atoms were relaxed in r²SCAN in VASP, to a largest force of 0.03 eV/Å.", "threshold_in_r²SCAN": {"eV": 4.51, "between_eV": [4.397, 4.639], "found": "where the spare energy vanishes, by interpolation", "the_Cl_leaves_just_above_it_as": "Cl", "ratio_to_the_frozen_removal_energy": 1.02}, "the_kicked_atoms": {"about": "In r²SCAN, before the kick. Bonds are judged by distance, up to 1.25 times the covalent radii's sum, but none is counted between a compound's cations, and only one for an H on a non-metal. Bader's charges scatter by about 0.1 e between like atoms.", "kicked_mass_Da": 35.5, "depth_of_the_Cl_under_the_highest_atom_Å": 0.0, "bonds_to_the_rest_Å": {"Cl–Mo": [2.5, 2.59, 2.6]}, "Bader_charges_e": {"the_kicked_Cl": -0.61, "mean_of_the_atoms_that_hold_it": {"Mo": 0.11}}}, "frozen_removal_energy": {"about": "The energy to take the kicked atoms far away with every atom frozen, theirs and the slab's, as single points on the r²SCAN structure. The slab and the free atoms are each neutral, and each the lowest that a few starting spins led to. The other methods start from r²SCAN's electronic states, and only rVV10 has long-range dispersion. Nothing relaxes, so it's more than a desorption energy.", "eV": {"r²SCAN": 4.42, "r²SCAN+rVV10": 4.59, "PBEsol": 4.74, "RPBE": 3.91}, "the_methods": "agree that it costs energy", "spread_eV": 0.83, "spread_%_of_r²SCAN's": 18.8, "moments_in_r²SCAN_μB": {"free Cl": 1, "the slab that is left": 0.0}}, "trials_in_r²SCAN": [{"kick_eV": 4.397, "outcome": "Cl comes clear, but would fall back", "after_fs": 109, "steps_calculated": 36, "highest_rise_Å": 3.1, "kinetic_energy_along_the_normal_eV": 0.49, "binding_that_remains_eV": 0.61, "spare_eV": -0.12, "drift_of_the_total_energy_%_of_the_kick": -0.1}, {"kick_eV": 4.639, "outcome": "Cl leaves", "after_fs": 97, "steps_calculated": 35, "highest_rise_Å": 3.08, "kinetic_energy_along_the_normal_eV": 0.74, "binding_that_remains_eV": 0.62, "spare_eV": 0.13, "drift_of_the_total_energy_%_of_the_kick": -0.1}, {"kick_eV": 6.489, "outcome": "Cl leaves", "after_fs": 65, "steps_calculated": 34, "highest_rise_Å": 3.03, "kinetic_energy_along_the_normal_eV": 2.62, "binding_that_remains_eV": 0.63, "spare_eV": 2.01, "drift_of_the_total_energy_%_of_the_kick": -0.3}], "the_slowest_flight_that_left": {"about": "In r²SCAN, after the kick of 4.639 eV. The rise, the kinetic energy and the pull are along the normal, for the centre of mass of the kicked atoms with any ligands that hung on them, less any that have broken away. Their moment is that within the PAW spheres, which hold only part of it.", "columns": ["fs", "rise_Å", "kinetic_energy_eV", "the_cell's_potential_energy_eV", "pull_back_eV_per_Å", "moment_μB"], "rows": [[10.36, 0.51, 4.01, 0.62, 1.94, 0.0], [22.64, 1.04, 2.95, 1.66, 1.93, 0.0], [37.2, 1.57, 2.03, 2.55, 1.53, 0.0], [51.69, 2.01, 1.45, 3.11, 1.1, 0.0], [72.54, 2.54, 1.0, 3.57, 0.64, 0.0], [97.24, 3.08, 0.74, 3.82, 0.37, 0.0]], "hardest_pull_eV_per_Å": 2.03, "at_a_rise_of_Å": 0.69, "as_Cl_comes_clear": {"angle_from_the_normal_deg": 4, "kinetic_energy_of_its_sideways_motion_eV": 0.0, "kinetic_energy_of_the_slab_eV": 0.07, "largest_move_of_an_atom_of_the_slab_Å": 0.16}}, "least_energy_of_a_particle_that_could_give_the_kick": {"about": "By the kinematics of one elastic head-on collision, from the r²SCAN threshold. They hold only for one direct hit from behind the atom, as by an electron that has crossed a thin foil, and aren't thresholds for a plasma's ions.", "an_ion_eV": {"He": 12.4, "Ne": 4.88, "Ar": 4.53, "Kr": 5.4, "Xe": 6.74}, "an_electron_keV": 68.4}, "tests_of_the_method": {"The frozen removal energy in r²SCAN on a shifted 4×4 mesh": {"eV": 4.41, "difference_eV": -0.01, "difference_%": -0.2}}, "structure": {"about": "In Å, with atoms counted from 0.", "cell": [[10.428, 0.0, 0.0], [-3.792, 8.044, 0.0], [0.0, 0.0, 24.8]], "symbols": ["Mo", "Mo", "Mo", "Mo", "Mo", "Mo", "Mo", "Mo", "Mo", "Mo", "Mo", "Mo", "Mo", "Mo", "Mo", "Mo", "Mo", "Mo", "Mo", "Mo", "Mo", "Mo", "Mo", "Mo", "Mo", "Mo", "Mo", "Mo", "Mo", "Mo", "Mo", "Mo", "Mo", "Mo", "Mo", "Mo", "Mo", "Mo", "Mo", "Mo", "Mo", "Mo", "Mo", "Mo", "Mo", "Mo", "Mo", "Mo", "Mo", "Mo", "Mo", "Mo", "Mo", "Mo", "Mo", "Mo", "Mo", "Mo", "Mo", "Mo", "Cl"], "positions": [[-0.474, 4.692, 2.0], [0.0, 7.373, 2.0], [1.422, 0.67, 2.0], [1.896, 3.352, 2.0], [2.37, 6.033, 2.0], [4.266, 2.011, 2.0], [4.74, 4.692, 2.0], [5.214, 7.373, 2.0], [6.636, 0.67, 2.0], [7.11, 3.352, 2.0], [-2.844, 6.033, 2.0], [-0.948, 2.011, 2.0], [0.948, 5.362, 4.223], [5.214, 0.0, 4.223], [2.844, 1.341, 4.223], [3.318, 4.022, 4.223], [3.792, 6.703, 4.223], [5.688, 2.681, 4.223], [6.162, 5.362, 4.223], [0.0, 0.0, 4.223], [8.058, 1.341, 4.223], [-1.896, 4.022, 4.223], [-1.422, 6.703, 4.223], [0.474, 2.681, 4.223], [2.372, 6.032, 6.45], [6.633, 0.674, 6.445], [4.266, 2.01, 6.454], [4.743, 4.687, 6.45], [5.214, 7.372, 6.449], [7.109, 3.35, 6.453], [-2.844, 6.034, 6.446], [1.422, 0.675, 6.447], [-0.948, 2.009, 6.442], [-0.475, 4.694, 6.446], [0.001, 7.374, 6.441], [1.894, 3.354, 6.441], [3.793, 6.701, 8.675], [8.064, 1.346, 8.692], [5.686, 2.682, 8.709], [6.168, 5.353, 8.705], [-0.006, 0.004, 8.681], [-1.876, 4.019, 8.671], [-1.424, 6.703, 8.686], [2.83, 1.324, 8.671], [0.477, 2.686, 8.682], [0.949, 5.368, 8.679], [5.207, 0.0, 8.691], [3.323, 4.015, 8.71], [5.22, 7.367, 10.806], [-0.971, 2.024, 10.807], [7.129, 3.309, 10.836], [-2.838, 6.045, 10.775], [1.433, 0.684, 10.784], [-0.489, 4.692, 10.781], [0.004, 7.389, 10.806], [4.286, 1.978, 10.83], [1.887, 3.352, 10.782], [2.375, 6.021, 10.81], [6.666, 0.598, 10.792], [4.705, 4.761, 10.843], [5.396, 3.311, 12.762]], "held_atoms": [0, 1, 2, 3, 4, 5, 6, 7, 8, 9, 10, 11, 12, 13, 14, 15, 16, 17, 18, 19, 20, 21, 22, 23], "kicked_atoms": [60], "direction_of_the_kick": [0, 0, 1], "moves_of_over_0.2_Å_by_the_end_of_the_trial_at_4.639_eV": {"Cl 60": [-0.03, 0.08, 3.08]}}, "run_times": ["r²SCAN relaxation in VASP (61 atoms): 1,050 s on 32 vCPUs (AMD EPYC).", "single point in VASP (r²SCAN), 7 runs (60 to 61 atoms): 256 to 791 s each on 32 vCPUs (AMD EPYC, Intel Xeon).", "single points of a free atom or molecule in VASP, in several spin states (r²SCAN) (1 atoms): 31 s on 16 vCPUs (AMD EPYC).", "a leg of a r²SCAN trajectory in VASP, 5 runs (61 atoms): 603 to 6,195 s each on 32 vCPUs (AMD EPYC).", "single points in VASP (r²SCAN, r²SCAN+rVV10, PBEsol, RPBE), 2 runs (60 to 61 atoms): 308 to 383 s each on 32 vCPUs (AMD EPYC).", "single points of a free atom or molecule in VASP, in several spin states (r²SCAN, r²SCAN+rVV10, PBEsol, RPBE) (1 atoms): 41 s on 16 vCPUs (AMD EPYC).", "r²SCAN single point in VASP, with Bader's charges by critic2 (61 atoms): 292 s on 32 vCPUs (AMD EPYC)."]}